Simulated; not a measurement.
{"formula": "C32H40Cl4N2Pd", "space_group": "P-1", "property": "spin–orbit splittings at the band edges", "method": {"name": "r²SCAN with spin–orbit coupling", "program": "dft", "known_error": "In our tests on 11 semiconductors with no atom heavier than tellurium, r²SCAN's split-off energies were typically 5% under the measured ones (in Carrier and Wei, arXiv:cond-mat/0403409), while its gaps are usually too narrow, and its spin splittings have had only one test against measurement (Sakano et al., arXiv:1205.3005)."}, "notes": ["The bands, and so the gap, were made self-consistent with spin–orbit coupling, with no atom moved.", "The crystal has an inversion, which with time reversal keeps every level twofold, so no band's spins are split.", "Coordinates of k are in the reciprocal axes of the conventional cell.", "The remaining notes are on the crystal's structure and ground state.", "In a crystal of molecules, the gap in r²SCAN+rVV10 was typically 35 to 45% narrower than by G₀W₀ in our tests."], "caution": "Some of these results are doubtful; see the notes after them.", "structure": {"cell": {"a": 8.571, "b": 9.723, "c": 11.038, "alpha": 64.19, "beta": 82.35, "gamma": 65.24}, "sites": [["N", "2i", 0.2993, 0.3351, 0.9168], ["H", "2i", 0.0359, 0.878, 0.6322], ["H", "2i", 0.0464, 0.39, 0.9787], ["H", "2i", 0.064, 0.5118, 0.8051], ["H", "2i", 0.0772, 0.125, 0.1498], ["H", "2i", 0.0982, 0.2982, 0.8624], ["H", "2i", 0.0977, 0.5795, 0.3847], ["H", "2i", 0.1187, 0.1622, 0.5163], ["H", "2i", 0.177, 0.8168, 0.3136], ["H", "2i", 0.1961, 0.3447, 0.613], ["H", "2i", 0.2579, 0.4776, 0.0265], ["H", "2i", 0.2722, 0.583, 0.8506], ["H", "2i", 0.3377, 0.0841, 0.0168], ["H", "2i", 0.3693, 0.8174, 0.4625], ["H", "2i", 0.3867, 0.2057, 0.4448], ["H", "2i", 0.388, 0.1967, 0.8013], ["H", "2i", 0.4628, 0.4252, 0.955], ["H", "2i", 0.481, 0.5765, 0.6847], ["H", "2i", 0.4651, 0.7282, 0.1743], ["H", "2i", 0.5028, 0.206, 0.2265], ["H", "2i", 0.5071, 0.1304, 0.0464], ["Pd", "1a", 0, 0, 0], ["C", "2i", 0.0802, 0.1438, 0.3361], ["C", "2i", 0.113, 0.3881, 0.8883], ["C", "2i", 0.1439, 0.1461, 0.2129], ["C", "2i", 0.167, 0.1662, 0.4194], ["C", "2i", 0.1764, 0.5807, 0.453], ["C", "2i", 0.2232, 0.7145, 0.4121], ["C", "2i", 0.2323, 0.4496, 0.5797], ["C", "2i", 0.2949, 0.1715, 0.1714], ["C", "2i", 0.3181, 0.1902, 0.3792], ["C", "2i", 0.3305, 0.7142, 0.4962], ["C", "2i", 0.3251, 0.4647, 0.9389], ["C", "2i", 0.3387, 0.4493, 0.6654], ["C", "2i", 0.3679, 0.168, 0.0411], ["C", "2i", 0.3823, 0.1922, 0.2563], ["C", "2i", 0.3904, 0.581, 0.6217], ["C", "2i", 0.4017, 0.3042, 0.7996], ["Cl", "2i", 0.1639, 0.0461, 0.8124], ["Cl", "2i", 0.2054, 0.7282, 0.0945]], "relaxed_in": "r²SCAN+rVV10", "starting_structure": "a measured one from the Crystallography Open Database"}, "values": {"r²SCAN_gap_without_the_coupling_eV": 2.24, "r²SCAN_gap_with_the_coupling_eV": 2.18, "valence_top_at": "Γ", "conduction_bottom_at": "zone-boundary point k = (0.5, 0.5, 0)", "valence_spin_splitting_meV": 0, "valence_spin_splitting_coefficient_α_eV_Å": 0, "conduction_spin_splitting_meV": 0, "conduction_spin_splitting_coefficient_α_eV_Å": 0}, "ground_state": {"method": "r²SCAN+rVV10", "program": "dft", "energy_above_hull_meV_per_atom": 140, "magnetic_order": "none"}, "notes_on_the_results": {"notes": ["Without the coupling, the valence edge at Γ has three levels within 236 meV. With it, the second pair of levels there lies 98 meV lower than the first, and the third 343 meV lower. The closest fit to one threefold level has a split-off energy of 224 meV. That doesn't count as a value, since without the coupling another level lies only 128 meV beyond them, and may be among those pairs.", "Without the coupling, the conduction edge isn't a threefold level that lies clear of the other bands, so it gets no split-off energy."]}, "run_times": {"this_property": ["r²SCAN single point, 2 runs (79 atoms): 11 s (18 k-points) and 25 s (60 k-points) on 16 vCPUs (AMD EPYC).", "r²SCAN single point with band energies, 2 runs (79 atoms, 18 k-points): 24 s (bands at 44 k-points) and 35 s (bands at 69 k-points) on 16 vCPUs (AMD EPYC).", "r²SCAN+SOC single point with band energies (79 atoms, 18 k-points, with a search for the band edges over many further k-points): 31 s on 16 vCPUs (AMD EPYC).", "Together these used 34 vCPU-minutes."]}}